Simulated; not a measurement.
{"formula": "Rb2LiGaCl6", "space_group": "P-3m1", "property": "refractive index and optical absorption", "method": {"name": "r²SCAN+rVV10 by independent particles, moved to HSE06's gap, without excitons, local fields, phonons or spin–orbit coupling", "program": "dft", "known_error": "In our tests on 54 crystals with direct gaps over 1.2 eV, it missed the refractive index measured below the gap by 3% on average, while Abbe numbers were about a quarter too high, and absorption near the edge was often only half the measured."}, "notes": ["The onsets rest on HSE06's gap, which is too narrow in such halides, and leave out excitons, which lower a real edge and so take back part of that error. In our tests on five, that gap lay from 1.5 eV under the measured edge of absorption to 0.3 above it.", "The remaining notes are on the crystal's structure and ground state.", "The gap of a halide in r²SCAN+rVV10 is typically 25 to 35% too narrow, by our tests."], "structure": {"cell": {"a": 6.919, "c": 5.946}, "sites": [["Rb", "2d", "1/3", "2/3", 0.2561], ["Li", "1a", 0, 0, 0], ["Ga", "1b", 0, 0, 0.5], ["Cl", "6i", 0.1605, 0.8395, 0.7333]], "relaxed_in": "r²SCAN+rVV10", "starting_structure": "a calculated one from the Alexandria database"}, "values": {"refractive_index_at_long_wavelengths": 1.72, "electronic_permittivity": 2.95, "refractive_index_at_589_nm": 1.74, "birefringence_at_long_wavelengths": 0.0, "birefringence_at_589_nm": 0.001, "abbe_number": 44, "onset_of_direct_absorption_at_1_per_μm_eV": 5.13, "onset_above_band_gap_eV": 0.39, "onset_of_direct_absorption_at_10_per_μm_eV": 5.65, "direct_absorption_at_589_nm_per_μm": 0, "efficiency_of_an_ideal_solar_cell_0.5_μm_thick_by_direct_absorption_percent": 0.0}, "ground_state": {"method": "r²SCAN+rVV10", "program": "dft", "energy_above_hull_meV_per_atom": 7, "magnetic_order": "none"}, "notes_on_the_results": {"notes": ["Every transition is moved up by 0.91 eV, which makes the least direct gap 4.74 eV, as in HSE06. That is also its band gap.", "The transition across r²SCAN+rVV10's least direct gap, at Γ, is forbidden or nearly so: its Kane energy 2|p|²/m is under 0.01 eV. The first transition at that point whose mean Kane energy is 1 eV or more lies 0.39 eV higher.", "Direct absorption that is under 1 per μm, but can still matter in a thick piece, begins at the least direct gap of 4.74 eV.", "Some polarisation reaches 1 per μm at 5.12 eV, and at 5.29 eV all of them do, a spread of 0.17 eV. By axis, it is first reached at 5.12 eV across c and 5.29 eV along c.", "Up to 12 eV, the mean ε₂, smoothed by 0.1 eV, has peaks of 0.92 at 6.0 eV, 4.4 at 8.5 eV, 4.7 at 9.8 eV and 4.6 at 11.3 eV."]}, "run_times": {"this_property": ["HSE06 single point with band energies (10 atoms, 36 k-points, bands at 3 k-points): 16 s on 16 vCPUs (Intel Xeon).", "r²SCAN+rVV10 single point with independent-particle optics (10 atoms, 80 k-points, 84 bands, k·p interpolation between the k-points): 41 s on 4 vCPUs (Intel Xeon).", "r²SCAN+rVV10 single point with independent-particle optics (10 atoms, 80 k-points, 1 k-point for the optics, 24 empty bands): 18 s on 4 vCPUs (Intel Xeon).", "Together these used 8.2 vCPU-minutes."]}}